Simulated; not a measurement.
{"fragment": "CH3CH2C(O)CHCHCHCH", "formula": "C7H9O", "face": "Ir(111)", "about": "Part of a network of reactions for the thermal atomic layer deposition of Ir on itself. The slab was cut from the crystal at rev-vdW-DF2's lattice (a = 3.859 Å), and is 11.1 Å thick, with its lowest 67% of atoms held. In rev-vdW-DF2's tests of this slab with Cl, CO and an adatom, a finer k-mesh than the energies' moved an energy of adsorption by up to 0.02 eV (1.0%), a wider cell (where the site was the same) by 0.05 eV (2.3%), and more held layers by 0.06 eV (2.9%), where the percentages are of those energies' mean size.", "method": "Plane-wave PAW DFT. rev-vdW-DF2 made the structures and vibrations, from starts that learned potentials proposed, and r²SCAN+rVV10, optB88-vdW and RPBE are single points on those structures. optB88-vdW is close kin to rev-vdW-DF2, so their agreement shows little, and RPBE has no dispersion, so it binds large fragments too weakly. A star marks what is adsorbed. Each fragment is alone in its cell on a clean face, where a film that grows is crowded and rough. Energies are electronic, with no zero-point energy unless they say so. The slab is Ir96, with its lowest 64 atoms held, in a cell of 1.03 nm² by 30 Å, with a dipole correction. Its k-mesh is 2×2 shifted for structures and 3×3 shifted for energies, which are extrapolated from a Gaussian smearing of 0.2 eV. Each energy had a search for lower electronic states. rev-vdW-DF2's also tested for a magnet, and the other methods have spin only where it found one. Free molecules and solids were relaxed in rev-vdW-DF2 too, in cells and meshes of their own, and each method has one cutoff for them and the slab. Atoms count as bonded within 1.22 times the sum of their covalent radii plus 0.1 Å, and hollows of different stacking aren't told apart. Wavenumbers are with the slab held still, so by the reduced mass the stretch of a bond to one of its atoms is too low, by up to about half where that atom is much the lighter.", "search": "The learned potential PET-MAD relaxed 112 starts, which were made by docking it at random sites. It then tried 96 changes to the lowest. Another learned potential relaxed 144 more starts. DFT relaxed 5 of the proposed structures.", "known_errors": ["Against 9 binding energies of H, O and small molecules on Ru, Rh and Ir, derived from measurements, the mean absolute error was 0.33 eV (29% of the mean size) in rev-vdW-DF2, 0.49 (43%) in r²SCAN+rVV10, 0.33 (29%) in optB88-vdW and 0.29 (25%) in RPBE. In rev-vdW-DF2, all of them were too strong. RPBE's error is mostly that of NH₃ and two alkanes, which it binds too weakly or not at all. In rev-vdW-DF2, 7 differences between them of over 0.2 eV (0.61 on average) were 25% off, and 100% had the right sign. So rev-vdW-DF2 missed our pass mark (0.2 eV and 25%, with differences under 50% off and 85% right in sign). Trends between faces are barely tested. No measured case had a halogen, a precursor or a large ligand, or was on Mo or a compound.", "A random 75 early fragments were searched again, about three times as hard and from another seed. In rev-vdW-DF2 that found a state over 0.1 eV lower (3% of a mean formation energy) in 6 of them, by at most 0.8 eV. The larger ones among them had had about 50 to 65 starts on PET-MAD, where later ones have 112."], "first_starts_that_became_something_else_on_PET-MAD": {"cyclo[C(CH2CH3)CHCHCHCHO]*": 1, "cyclo[C(CH2CH3)(O)CHCHCHCH]*": 1}, "formation_energy_eV": {"reaction": "7 CH4(g) + H2O(g) → CH3CH2C(O)CHCHCHCH* + 10.5 H2(g)", "rev-vdW-DF2": 5.36, "r²SCAN+rVV10": 5.81, "optB88-vdW": 5.4, "RPBE": 8.23, "range": "2.87 eV, 46% of their mean size (0.45 eV without RPBE)", "signs": "agree"}, "in_rev-vdW-DF2": {"bonded": "C to 2 Ir; C to 1 Ir (×3); O to 1 Ir", "bonds_to_the_slab_Å": {"C1–Ir(s)": [2.0, 2.29], "C3–Ir(s)": [2.16], "C5–Ir(s)": [2.14], "C7–Ir(s)": [2.16], "O10–Ir(s)": [2.12]}, "own_bonds_Å": {"C1–C3": 1.43, "C3–C5": 1.5, "C5–C7": 1.52, "C7–C9": 1.46, "C9–O10": 1.27, "C9–C11": 1.5, "C11–C14": 1.52}, "bader_charge_e": -0.49, "bader_charges_e": {"C1": -0.25, "C3": -0.07, "C5": -0.07, "C7": -0.1, "C9": 0.79, "O10": -1.06, "C11": 0.03, "C14": 0.04}, "work_function_eV": {"clean": 5.75, "with_it": 4.41}, "d_band_centre_of_the_bonded_atoms_when_clean_eV": -2.13, "largest_move_of_a_slab_atom_Å": 0.11, "wavenumbers_cm-1": "45 79 91 137 186 215 225 242 296 325 372 436 462 510 546 568 601 663 758 769 839 863 904 954 974 986 996 1045 1060 1117 1148 1180 1210 1230 1293 1335 1355 1365 1380 1439 1444 1483 2876 2901 2914 2937 2949 2960 2964 3013 3032", "poses_and_their_eV_above_it_on_the_structures_mesh": [["C to 2 Ir; C to 1 Ir (×3); O to 1 Ir", 0.0], ["C to 2 Ir; C to 1 Ir (×3); O to 1 Ir", 0.07], ["C to 2 Ir; C to 1 Ir (×3); O to 1 Ir", 0.11], ["C to 2 Ir; C to 1 Ir (×4); O to 1 Ir", 0.16]], "structure_Å": "C1 0.00 0.00 1.66; H2 0.09 -0.96 2.20; C3 -1.04 0.87 2.12; H4 -1.73 0.46 2.88; C5 -0.96 2.36 2.04; H6 -0.22 2.82 2.72; C7 -2.38 2.90 2.16; H8 -3.04 2.22 2.72; C9 -2.50 4.27 2.64; O10 -1.82 5.22 2.15; C11 -3.43 4.58 3.77; H12 -3.05 4.06 4.67; H13 -4.39 4.07 3.53; C14 -3.65 6.07 4.02; H15 -2.71 6.57 4.29; H16 -4.37 6.22 4.84; H17 -4.04 6.55 3.11; Ir(s) -1.62 0.39 0.09; Ir(s) 1.18 0.42 0.10; Ir(s) -0.23 2.80 0.08; Ir(s) -2.98 2.82 0.09; Ir(s) -1.57 5.18 0.04"}, "run_times": ["a search for a fragment's poses with the learned potential PET-MAD (113 atoms): 991 s on 16 vCPUs (AMD EPYC).", "relaxations with a learned potential, and not DFT (113 atoms): 24 s on one shared H100.", "rev-vdW-DF2 relaxation of a slab, 6 runs (96 to 113 atoms): 58 to 500 s each on 16 vCPUs (AMD EPYC).", "rev-vdW-DF2 single point on a slab, with a search for lower electronic states, 3 runs (96 to 113 atoms): 37 to 761 s each on 16 vCPUs (AMD EPYC).", "r²SCAN+rVV10 single point on a slab, with a search for lower electronic states, 2 runs (96 to 113 atoms): 276 to 482 s each on 16 vCPUs (AMD EPYC).", "optB88-vdW single point on a slab, with a search for lower electronic states, 2 runs (96 to 113 atoms): 70 to 124 s each on 16 vCPUs (AMD EPYC).", "RPBE single point on a slab, with a search for lower electronic states, 2 runs (96 to 113 atoms): 52 to 98 s each on 16 vCPUs (AMD EPYC).", "rev-vdW-DF2 force constants of an adsorbate by finite differences in the DFT code, 3 runs (113 atoms): 977 to 1,632 s each on 16 vCPUs (AMD EPYC)."]}